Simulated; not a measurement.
{"formula": "Nb6GaSn", "space_group": "Pm-3", "property": "a calculation that gave no result", "of": {"calculation": "magnetocrystalline anisotropy", "settings": {"functional": "r2SCAN", "self-consistent": false}}, "method": {"name": "magnetocrystalline anisotropy, for the crystal as relaxed in r²SCAN", "program": "dft"}, "caution": "The crystal's structure or ground state is in some doubt; see the notes after the results.", "structure": {"cell": {"a": 5.236}, "sites": [["Nb", "6f", 0.243, 0, 0.5], ["Ga", "1a", 0, 0, 0], ["Sn", "1b", 0.5, 0.5, 0.5]], "relaxed_in": "r²SCAN", "starting_structure": "a calculated one from the Materials Project"}, "ground_state": {"method": "r²SCAN", "program": "dft", "energy_above_hull_meV_per_atom": 38, "magnetic_order": "ferromagnetic", "kind_of_order_is_decided_in_this_method": false}, "notes_on_the_results": {"notes": ["No orbital moments are given, since the spins' response to spin–orbit coupling could not be solved. By its cubic symmetry the crystal has no anisotropy of second order.", "The remaining notes are on the crystal's structure and ground state.", "The magnetic order is undecided, since the lowest states are too close to rank with confidence. DFT often gives a metal weak moments that the real one lacks, so this one's may not be real."]}, "run_times": {"this_calculation": ["r²SCAN single point with force-theorem magnetic anisotropy, stopped by an error (8 atoms, 250 k-points, spin-polarised): 17 s on 16 vCPUs (Intel Xeon)."]}}